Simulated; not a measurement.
{"kind": "the pinning of a ferroelectric domain wall by a point defect", "material": "HfO₂", "phase": "the polar orthorhombic phase (Pca2₁), with its long axis a, its polar and spacer layers of oxygen stacked along b, and its polar axis c. Its non-polar parent is taken as the cubic fluorite", "condition": "on its own relaxed lattice", "wall": "180° wall on (010), with the tetragonal pattern kept and the polar layers in register", "domains": "B is A under the operation (−a,b,−c) about a cation's site of the cubic fluorite. The tetragonal pattern is the oxygen columns' alternating shift along a.", "route": "As the wall moves, each oxygen stays within its own tetrahedron of cations.", "defect": "Ta in place of Hf, with a charge of +1", "site": "at (0, 0, 0) of the non-polar parent's cell", "method": "Plane-wave PAW DFT at 0 K, with no applied field and no zero-point energy, in our DFT code, whose builds are named with the runs below. The main method is r²SCAN+rVV10, on whose forces the structures were relaxed. The periodic cell has 216 sites and two walls, and is 45 Å long. Its vectors are held at the clean cell's, midway through a step. The defect repeats every 7.3 Å along the wall, one to 53 Å², and every energy is for that area. A uniform background balances its charge, with no correction. Its images make a charged sheet, whose field can attract a wall that is more polarisable than a domain. One wall was put at 4 places, 5.0 Å apart. At each, the defect began on its own site, wherever the switching had carried that, and its diffusion wasn't searched. Deep in a domain the defect lies 13.8 Å or more from either wall. Each time DFT relaxed it, the learned potential PET-MAD then relaxed 11 shaken copies, and DFT tried the lowest other forms that it found, and those from the wall's other places, if any. PET-MAD also relaxed up to 8 starts each time with one nearby oxygen moved by about 1 Å. DFT tried up to three low forms from those, and any like forms from the other places, short of a hop, which lowered none of the structures. A wall's stated distance leaves out any slide or lean of under a fifth of a step. At its lowest place, the host's moves and any empty site count from a clean cell whose wall lies only about there, which can shift them by 0.1 Å or more. A climbing elastic band joins each place to the next. It began on the clean wall's path, and on another too where PET-MAD found a lower one from other orders of the moving rows. The values in r²SCAN, PBEsol, LDA and HSE06 are single points on the main method's structures, stretched to each one's own lattice, which tend to agree better than separate relaxations would. At this wall the LDA can favour the form halfway through a step, where it usually has no point. So its barriers, which count from a band's ends, can lie far under its highest climbs, as they did by 21 to 69% in three alloys that are rich in Zr. Our DFT code's energies are on a shifted 2×2×1 k-mesh, at a cutoff of 540 eV (510 in HSE06). Its search for lower electronic states was on for each of those points, which were closed shells, without spin.", "numerical_checks": "For 55 cases in AlN, GaN and ZnO, a cell of 1.5 or 2 times the area, with longer columns, changed 54 bindings by 0.012 eV on average (7% of their mean size, and 0.15 eV at most, though some under 0.04 eV rose by half or more), and one by 0.22 eV, or 46% (GaN's N vacancy with a charge of +3, which took another form in the wider cell). But the barrier through the defect, less the clean wall's, fell in 46 of the 47 that have one, on average by about 100% of its mean size, and in nine enough to change its sign. For three defects in PbTiO₃, at 2.25 times the area, those two changes were 27% and 87%. For six at HfO₂'s Pbca wall, at twice the area, they were 7% and 104%, and for a charged vacancy the second changed sign. At another of HfO₂'s (010) walls three bindings fell by 8 to 38%, most for a charged vacancy that had held the wall partway through a step. So barriers, and such bindings, hold only for the cell that is named. Other walls of fluorites, and the niobates, hadn't been compared so. In 16 cases VASP's bindings on the same structures differed by 4% on average. Three times as many shaken copies changed none of 15 defects in AlN, HfO₂ and PbTiO₃ by over 1 meV, but shakes can miss a lower form altogether. Only fluorites can have had such starts, and the method says if they did. ", "series": ["The 180° wall on (010), with the tetragonal pattern kept and the polar layers in register, moving so that each oxygen stays within its own tetrahedron of cations, in HfO₂, on its own relaxed lattice, with a defect at (0, 0, 0) of the non-polar parent's cell, in a supercell of 216 sites, changing the defect", "The 180° wall on (010), with the tetragonal pattern kept and the polar layers in register, moving so that each oxygen stays within its own tetrahedron of cations, with Ta in place of a cation, with a charge of +1, at (0, 0, 0) of the non-polar parent's cell, in a supercell of 216 sites, changing the crystal"], "lab_check": "No measured wall energy, barrier or binding energy was found for HfO₂ or ZrO₂, so these values are unchecked. Of the first twelve 180° walls calculated in Hf₀.₅Zr₀.₅O₂, the main method's lowest is the one that is locally Pbca, which is the one that has been imaged (PMC8814215). That is a weak test, since earlier calculations agree. A preprint's line scans find more La at two of HfO₂'s walls than in the domains (arXiv:2603.15041), and our mark, set beforehand, was that La paired with a vacancy binds by over 0.05 eV at more than half of the walls. It does so at four of the six that were calculated, one of them by only 0.07 eV, and the other two give no binding, since the vacancy hops. That too is weak, as it tests only a sign, and our rule for telling a hop was settled after those runs.", "frame": "The wall lies in the xy plane, with the domain A above it and B below, and a step moves it upwards, so that B grows. From the non-polar parent, A's cations are shifted against its anions towards +x, and B's towards −x, and at a 90° wall both towards +z as well. A row is a line of atoms along x.", "meanings": "The binding energy is how far the lowest of the wall's places lies below the defect deep in the domain that it prefers. It's about zero or negative for a defect that repels the wall. The highest climb is the largest rise from any place to a later one as the wall passes, where steps beyond those calculated are taken to have the clean barrier.", "binding_energy_eV": {"r²SCAN+rVV10": 0.209, "r²SCAN": 0.211, "PBEsol": 0.19, "LDA": 0.182, "HSE06": 0.212}, "energy_deep_in_B_less_that_deep_in_A_eV": {"r²SCAN+rVV10": -0.001, "r²SCAN": 0.0, "PBEsol": -0.001, "LDA": -0.002, "HSE06": 0.0}, "clean_wall's_barrier_eV": {"r²SCAN+rVV10": 0.264, "r²SCAN": 0.282, "PBEsol": 0.234, "LDA": 0.191, "HSE06": 0.254}, "barrier_of_the_step_through_the_defect_upwards_and_downwards_eV": {"r²SCAN+rVV10": [0.414, 0.452], "r²SCAN": [0.416, 0.459], "PBEsol": [0.388, 0.417], "LDA": [0.38, 0.4], "HSE06": [0.405, 0.45]}, "highest_climb_to_pass_the_defect_upwards_and_downwards_eV": {"r²SCAN+rVV10": [0.473, 0.474], "r²SCAN": [0.493, 0.493], "PBEsol": [0.424, 0.425], "LDA": [0.38, 0.4], "HSE06": [0.466, 0.466]}, "agreement": "The methods agree on the sign of the defect's binding energy to the wall, and span 14% of the largest value. The methods agree on the sign of the barrier of the step through the defect, as the mean of its two directions, less the clean wall's, and span 22% of the largest value. The methods agree on the sign of the highest climb to pass the defect, in the harder direction, less the clean wall's barrier, and span 10% of the largest value.", "as_the_wall_passes": {"states": ["defect deep in A", "wall 8.8 Å below the defect", "top of band 1", "wall 3.8 Å below the defect", "top of band 2", "wall 1.3 Å above the defect", "top of band 3", "wall 6.2 Å above the defect", "defect deep in B"], "energies_eV": {"r²SCAN+rVV10": [0.0, -0.023, 0.185, -0.172, 0.242, -0.21, 0.13, -0.047, -0.001], "r²SCAN": [0.0, -0.024, 0.189, -0.168, 0.247, -0.211, 0.131, -0.048, 0.0], "PBEsol": [0.0, -0.022, 0.168, -0.162, 0.226, -0.191, 0.123, -0.043, -0.001], "LDA": [0.0, -0.02, 0.153, -0.163, 0.216, -0.184, 0.114, -0.041, -0.002], "HSE06": [0.0, -0.025, 0.165, -0.167, 0.239, -0.212, 0.108, -0.049, 0.0]}}, "in_r²SCAN+rVV10": {"clean_wall_energy_mJ_per_m2": 420, "single_domain": {"lattice_Å": {"a": 5.231, "b": 5.018, "c": 5.043}, "change_of_polarisation_as_the_wall_passes_by_Berry_phases_µC_per_cm2": 108.0}, "deep_in_A": {"Ta in place of Hf": {"distances_to_the_nearest_counter_ions_Å": [1.92, 2.03, 2.03, 2.06, 2.06, 2.17, 2.19, 3.29], "Bader_charge": 3.05}, "furthest_move_of_a_host_atom": "O, by 0.13 Å"}, "deep_in_B": {"Ta in place of Hf": {"distances_to_the_nearest_counter_ions_Å": [1.92, 2.03, 2.03, 2.06, 2.06, 2.17, 2.19, 3.29], "Bader_charge": 3.05}, "furthest_move_of_a_host_atom": "O, by 0.13 Å"}, "at_the_lowest_of_the_wall's_places": {"Ta in place of Hf": {"distances_to_the_nearest_counter_ions_Å": [1.91, 1.97, 1.98, 2.0, 2.13, 2.19, 2.38, 3.11], "Bader_charge": 3.05}, "furthest_move_of_a_host_atom": "O, by 0.19 Å"}}, "from_the_last_filled_level_to_the_first_empty_one_on_the_k-mesh_deep_in_A_deep_in_B_and_at_the_lowest_place_eV": {"about": "The charged sheet bends the bands across this cell, which can narrow these by 1 eV or more, and in a squat cell its images can widen them. So they're neither the crystal's gap nor a lone defect's level.", "r²SCAN+rVV10": [3.61, 3.61, 3.88], "HSE06": [4.65, 4.66, 4.93], "with_the_walls_and_no_defect": {"r²SCAN+rVV10": 4.94, "HSE06": 6.09}}, "structure_in_r²SCAN+rVV10": {"about": "The atoms within 3.9 Å of the defect at the lowest of the wall's places, in Å from it.", "atoms": ["Ta 0.000 0.000 0.000", "O -0.811 0.861 -1.500", "O 1.173 1.170 1.068", "O -1.318 -0.879 1.184", "O 1.632 -0.562 -1.018", "O -0.743 -1.740 -0.982", "O 1.143 -1.434 1.189", "O -1.302 1.607 1.183", "O 1.693 2.018 -1.646", "Hf 2.363 0.064 2.455", "Hf -0.158 -2.401 2.470", "Hf -2.507 -2.402 -0.022", "Hf 2.524 -2.405 0.016", "O -3.311 -0.601 -1.017", "O 0.654 -0.604 3.442", "Hf -2.688 0.047 2.462", "Hf 2.462 0.292 -2.682", "O -0.829 3.486 -1.041", "Hf -2.591 0.275 -2.678", "Hf -0.041 2.631 -2.674", "Hf -0.048 -2.632 -2.674", "Hf -0.196 2.859 2.472", "Hf -2.519 2.827 0.016", "Hf 2.536 2.829 -0.022"]}, "run_times": ["r²SCAN+rVV10 relaxation of the unit cell in our DFT code, with starts or steps proposed by the learned potential PET-MAD, and its Berry phases (12 atoms): 73 s on 8 vCPUs (AMD EPYC).", "r²SCAN+rVV10 relaxations and elastic bands of a clean wall in our DFT code, with starts or steps proposed by the learned potential PET-MAD (108 atoms): 2,751 s on 8 vCPUs (AMD EPYC).", "r²SCAN+rVV10 single points in our DFT code, with a search for lower electronic states (108 atoms): 905 s on 8 vCPUs (AMD EPYC).", "r²SCAN+rVV10 relaxations and elastic bands of the clean wall in the defect's cell, in our DFT code, with starts or steps proposed by the learned potential PET-MAD (216 atoms): 2,625 s on 32 vCPUs (AMD EPYC).", "r²SCAN+rVV10 relaxations of the defect with the wall at one place, in our DFT code, with starts or steps proposed by the learned potential PET-MAD, 6 runs (216 atoms): 476 to 1,198 s each on 16 vCPUs (AMD EPYC, Intel Xeon).", "r²SCAN+rVV10 relaxations in our DFT code, where the defect's forms at the wall's places differed, from each other's: 7 s on 16 vCPUs (Intel Xeon).", "a search by the learned potential PET-MAD for forms of the defect with one anion moved far, and r²SCAN+rVV10 relaxations in our DFT code of any low ones, 6 runs: 95 to 135 s each on 16 vCPUs (AMD EPYC, Intel Xeon).", "r²SCAN+rVV10 elastic bands of one step of the wall, in our DFT code, with starts or steps proposed by the learned potential PET-MAD, 3 runs (216 atoms): 2,110 to 3,029 s each on 16 vCPUs (AMD EPYC, Intel Xeon).", "r²SCAN+rVV10 single points in our DFT code, with a search for lower electronic states, 2 runs (216 atoms): 1,195 to 5,820 s each on 16 vCPUs (AMD EPYC, Intel Xeon).", "r²SCAN relaxation of the unit cell in our DFT code, with starts or steps proposed by the learned potential PET-MAD, and its Berry phases (12 atoms): 61 s on 8 vCPUs (AMD EPYC).", "r²SCAN single points in our DFT code, with a search for lower electronic states, 2 runs (216 atoms): 1,281 to 7,025 s each on 16 vCPUs (AMD EPYC, Intel Xeon).", "PBEsol relaxation of the unit cell in our DFT code, with starts or steps proposed by the learned potential PET-MAD, and its Berry phases (12 atoms): 63 s on 8 vCPUs (AMD EPYC).", "PBEsol single points in our DFT code, with a search for lower electronic states, 2 runs (216 atoms): 302 to 687 s each on 16 vCPUs (AMD EPYC).", "LDA relaxation of the unit cell in our DFT code, with starts or steps proposed by the learned potential PET-MAD, and its Berry phases (12 atoms): 55 s on 8 vCPUs (AMD EPYC).", "LDA single points in our DFT code, with a search for lower electronic states, 2 runs (216 atoms): 310 to 595 s each on 16 vCPUs (AMD EPYC).", "HSE06 relaxation of the unit cell in our DFT code, with starts or steps proposed by the learned potential PET-MAD (12 atoms): 63 s on 8 vCPUs (AMD EPYC).", "HSE06 single points in our DFT code, with a search for lower electronic states (216 atoms): 168 s on one H200.", "HSE06 single points in our DFT code, with a search for lower electronic states (216 atoms): 17,250 s on 32 vCPUs (AMD EPYC 9755)."]}